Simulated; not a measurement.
{"formula": "CsV2OS2", "space_group": "P4/mmm", "property": "magnetic ground state among collinear orders", "method": {"name": "r²SCAN", "program": "dft", "known_error": "On metals of V to Ni other than oxides and halides in our tests, it told rightly whether a magnet has a net moment or is an antiferromagnet in 82 of 96, made strong magnets' net moments 14% too large on average, and gave moments to 13 of 22 that have no magnetic order. Its competing phases and elements may have used one too. Put on one zero, their energies agreed within 0.13 meV per atom in nine of ten, but about one magnetic run in fifty ended in another state."}, "notes": ["The moments are spins alone, and a site's is that within a sphere whose radius is about 0.4 of its atom's shortest bond.", "Without a U, r²SCAN can turn an insulating sulfide or selenide with moments into a metal, as r²SCAN did GaV₄S₈ in our tests, though most such metals had no gap in HSE06 either.", "r²SCAN can give a metal moments that are too large, or that the real one lacks, and can choose the wrong order.", "r²SCAN's large moments on V made several metals' volumes over 5% too large in our tests."], "caution": "Some of these results are doubtful; see the notes after them.", "values": {"magnetic_order": "antiferromagnetic", "kind_of_order_is_decided_in_this_method": true, "net_moment_μB_per_formula_unit": 0.0, "site_moments_μB": {"V": [1.61, -1.61]}, "list_of_orders": [{"order": "the ground state's order (spins opposed in all of the V–V pairs at 2.83 Å, none at 4.00 Å and all at 7.52 Å)", "energy_meV_per_magnetic_atom": -214}, {"order": "spins opposed in all of the V–V pairs at 2.83 Å, none at 4.00 Å and none at 7.52 Å", "energy_meV_per_magnetic_atom": -212}, {"order": "spins opposed in half of the V–V pairs at 2.83 Å, all at 4.00 Å and all at 7.52 Å", "energy_meV_per_magnetic_atom": -101}, {"order": "spins opposed in half of the V–V pairs at 2.83 Å, all at 4.00 Å and none at 7.52 Å", "energy_meV_per_magnetic_atom": -101}, {"order": "parallel spins", "energy_meV_per_magnetic_atom": 0}]}, "structure": {"cell": {"a": 3.968, "c": 7.579}, "sites": [["Cs", "1a", 0, 0, 0], ["V", "2e", 0, 0.5, 0.5], ["O", "1b", 0, 0, 0.5], ["S", "2h", 0.5, 0.5, 0.2911]], "relaxed_in": "r²SCAN", "starting_structure": "a calculated one from the Materials Project"}, "ground_state": {"method": "r²SCAN", "program": "dft", "energy_above_hull_meV_per_atom": 0}, "notes_on_the_results": {"notes": ["By their coarse meshes of k-points, the list's energies can be several meV off.", "Spins are opposed in all of the V–V pairs at 2.81 Å and in none at 3.97 Å. The pairs that O bridges at over 140° are V–O–V at 3.97 Å (180°), all parallel.", "This is the lowest state found from nine collinear starts. The list's distances and energies, per V, are from rougher runs with fewer k-points, on the structure relaxed from parallel spins. With the two compared states relaxed and with the full k-points, this state lies 219 meV per V below parallel spins. The list leaves out further states, from −74 up."]}}